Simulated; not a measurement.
{"formula": "Mg3Au3Ga8", "space_group": "Immm", "property": "electric field gradients and quadrupole couplings", "method": {"name": "r²SCAN", "program": "dft", "known_error": "These runs use's own PAW data, which differ from the ground state's."}, "notes": ["The gradients are for atoms at rest. Vzz is the tensor's principal value of largest size. A coupling is the size of eQVzz/h, for the isotope's tabulated quadrupole moment Q (Stone, IAEA, INDC(NDS)-0833, 2021). A site's number counts its element's sites in the structure's order.", "Spin–orbit coupling is left out, which can move the gradients at and beside Au. In our tests it moved some heavy elements' by next to nothing, and Bi's in Bi₂Se₃ by over half."], "caution": "Some of these results are doubtful; see the notes after them.", "structure": {"cell": {"a": 4.121, "b": 10.175, "c": 12.034}, "sites": [["Mg", "2a", 0, 0, 0], ["Mg", "4i", 0, 0, 0.3243], ["Au", "2d", 0.5, 0, 0.5], ["Au", "4h", 0, 0.2028, 0.5], ["Ga", "8l", 0, 0.2818, 0.1423], ["Ga", "8l", 0, 0.3787, 0.3384]], "relaxed_in": "r²SCAN", "starting_structure": "a guess, made by putting other elements into a known structure and scaling its cell"}, "values": {"sites": {"Mg1": {"Vzz_1e21_V_per_m2": 0.73, "asymmetry": 0.44, "isotope": "25Mg", "quadrupole_coupling_size_MHz": 3.5, "highest_NQR_line_MHz": 1.01}, "Mg2": {"Vzz_1e21_V_per_m2": 0.42, "asymmetry": 0.64, "isotope": "25Mg", "quadrupole_coupling_size_MHz": 2.0, "highest_NQR_line_MHz": 0.561}, "Au1": {"Vzz_1e21_V_per_m2": 9.73, "asymmetry": 0.78, "Vzz_axis": "along c", "isotope": "197Au", "quadrupole_coupling_size_MHz": 129, "highest_NQR_line_MHz": 70.6}, "Au2": {"Vzz_1e21_V_per_m2": -7.4, "asymmetry": 0.92, "Vzz_axis": "along c", "isotope": "197Au", "quadrupole_coupling_size_MHz": 97.8, "highest_NQR_line_MHz": 55.4}, "Ga1": {"Vzz_1e21_V_per_m2": 2.15, "asymmetry": 0.46, "isotope": "69Ga", "quadrupole_coupling_size_MHz": 8.9, "highest_NQR_line_MHz": 4.61}, "Ga2": {"Vzz_1e21_V_per_m2": -2.44, "asymmetry": 0.89, "isotope": "69Ga", "quadrupole_coupling_size_MHz": 10.1, "highest_NQR_line_MHz": 5.67}}}, "ground_state": {"method": "r²SCAN", "program": "dft", "energy_above_hull_meV_per_atom": 99, "magnetic_order": "none"}, "notes_on_the_results": {"notes": ["By Löwdin's projections in the DFT code, Au1's d orbitals hold 9.69 electrons, and dxy + dx²−y² − (dxz + dyz)/2 − dz² is −0.01, with z along the axis of Vzz; Au2's d orbitals hold 9.61 electrons, and dxy + dx²−y² − (dxz + dyz)/2 − dz² is +0.04, with z along the axis of Vzz. These counts move charge from anions to cations, so they compare only between sites with like neighbours, and to about 0.03 electron. A positive imbalance makes Vzz more positive, but uneven p orbitals, which aren't counted, often outweigh it.", "The gradient at Au1 and Au2 is less sure than the known error says. Those of linear gold(I) were 11 to 38% too small, and those of square-planar gold(III) up to 1.9 mm/s off, most of all where the measured one is near zero.", "At Mg1, Mg2, Ga1 and Ga2, a coarser mesh of k-points may change the gradient by up to a quarter, or by 0.04 × 10²¹ V/m² where it is small.", "Where the asymmetry is near 1, Vzz's sign and axis say little."]}, "run_times": {"this_property": ["r²SCAN single point with electric field gradients (14 atoms, 768 k-points): 2.3 min on 4 vCPUs (Intel Xeon).", "r²SCAN single point with electric field gradients on a coarser k-mesh as a check (14 atoms, 375 k-points): 24 s on 4 vCPUs (Intel Xeon).", "r²SCAN single point (14 atoms, 375 k-points): 24 s on 16 vCPUs (Intel Xeon).", "Together these used 17 vCPU-minutes."]}}